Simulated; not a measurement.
{"formula": "Ba2ZrS4", "space_group": "I4/mmm", "property": "an insulator's band gap by Slater's half-occupation idea, a semilocal stand-in for GW", "method": {"name": "the DFT-1/2 method, starting from the crystal as relaxed in r²SCAN+rVV10", "program": "VASP 6.6.1; Quantum ESPRESSO 7.5 for the free atoms' tabulated potentials", "run_in": "PBEsol-1/2", "in_general": "Ferreira, Marques and Teles's method (2008) adds to PBEsol the change in an atom's potential on losing half an electron, cut off to give the widest gap. It is self-consistent, without spin–orbit coupling. Quantum ESPRESSO's atomic code gives that change in the potential, and VASP the levels. Our own scripts trim the change, add it to the PAW data, choose the shells and radii, and find the band edges.", "caveats": ["Its base functional and its rule for d shells were kept here partly because the alternatives overshot measured gaps further, and this crystal may have been among those compared."]}, "values": {"band_gap_in_PBEsol-1/2_in_eV": 1.53, "excess_of_the_least_direct_gap_over_the_band_gap_in_PBEsol-1/2_in_eV": 0.2}, "structure": {"cell": {"a": 4.959, "c": 15.761}, "sites": [["Ba", "4e", 0, 0, 0.3582], ["Zr", "2a", 0, 0, 0], ["S", "4c", 0, 0.5, 0], ["S", "4e", 0, 0, 0.1636]], "relaxed_in": "r²SCAN+rVV10", "starting_structure": "a calculated one from the Materials Project"}, "notes_on_the_results": {"notes": ["Band gap in PBEsol-1/2, by VASP, on the structure that r²SCAN+rVV10 gave: 1.53 eV, indirect, from the zone-boundary point k = (0.5, 0.5, 0) to Γ. The least direct gap is 1.73 eV, at Γ. Here k is in the reciprocal axes of the conventional cell.", "In plain PBEsol, the valence top's projection on the atoms' orbitals is 98% S p. Half an electron was taken from S 3p.", "The radius was scanned on a coarser k-mesh, where plain PBEsol gives a gap of 0.51 eV. With S 3p's potential cut off at 1.57, 1.83 and 2.14 Å, the gap is 1.43, 1.52 and 1.27 eV, so 1.77 Å was taken, at the peak of a curve through those.", "With the correction, the projection is 99% S p at the valence top, and 85% Zr d and 14% S d at the conduction bottom.", "Band gap in r²SCAN+rVV10 itself, by our DFT code in the ground state: 0.89 eV, indirect, from the zone-boundary point k = (0.5, 0.5, 0) to Γ."]}, "run_times": {"this_calculation": ["VASP, PBEsol-1/2 ground state and band-edge search, with the coarser runs that choose the correction (7 atoms, 100 k-points): 1.8 min on 16 vCPUs (AMD EPYC)."]}}